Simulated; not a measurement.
{"formula": "LaScO3", "space_group": "Pnma", "property": "point defect", "of": {"defect": "La on Sc's site"}, "method": {"name": "r²SCAN supercell at one k-point, searched from several starting structures in PBEsol, relaxed in VASP, given its energies by single points in our DFT code, corrected for its size, and set against HSE06's band edges", "program": "VASP 6.6.1 for the supercells' structures, with our DFT code for their energies, our DFT code for the band edges and the permittivity, and pydefect 0.10.1 for the correction", "known_error": "This sort of defect wasn't checked systematically, but donors' levels deeper than 0.1 eV were 0.4 eV from measured ones on average, and anion vacancies' 0.6 eV, and localised holes were up to 0.8 eV too deep; formation energies were 0.5 eV off for Schottky and Frenkel pairs, nearly all in halides, and a like calculation of neutral oxygen vacancies was 0.8 eV off. All those tests but the oxygen vacancies' had VASP's energies for the supercells, and not our DFT code's. The cells weren't relaxed again in our DFT code, which would usually change the energies only slightly. A capture's relaxation and emission peak are more sensitive to that."}, "notes": ["Charges from +2 to −2 were calculated, in a supercell of 80 atoms whose images lie 11.4 Å apart. There, at one mean-value k-point, away from Γ, VASP relaxed 15 defect structures with PBEsol, and then, with r²SCAN, the best at each charge that the defect held. A relaxation stops, often at its first step in the second functional, once it is predicted to gain under 4 meV more in the first or 8 meV in the second, and that gain is counted. One that runs out of steps may have up to 50 meV left. The size correction (after Kumagai and Oba) uses a static permittivity of 29 to 31 by axis.", "O₂ is taken as no richer than at 1000 K and 1 bar, and all else is at 0 K.", "An electron that might trap itself beside it wasn't sought. Only the nearest neighbours are listed, so longer bonds may be left out. HSE06 often makes so wide a gap too narrow, by a few tenths of an eV or, in the widest, by over 2 eV, so levels may lie further from one edge or both than is given, and one just inside the true gap may be missed. The edges' error also passes into the formation energies of charged states, and of those with a shallow or localised carrier.", "The remaining notes are on the crystal's structure and ground state.", "The gap in r²SCAN is typically 20 to 30% too narrow, by our tests."], "caution": "Some of these results are doubtful; see the notes after them.", "structure": {"cell": {"a": 5.796, "b": 8.097, "c": 5.678}, "sites": [["La", "4c", 0.0438, 0.25, 0.4891], ["Sc", "4a", 0, 0, 0], ["O", "4c", 0.4679, 0.25, 0.598], ["O", "8d", 0.2042, 0.5522, 0.7043]], "relaxed_in": "r²SCAN", "starting_structure": "a measured one from the Crystallography Open Database"}, "values": {"host_band_gap_eV": 5.85, "stable_charges": null, "transition_levels": [{"charges": "+1/0", "above_valence_band_eV": 0.71, "below_conduction_band_eV": 5.14, "kind": "hole localised at the defect"}], "formation_energy_with_fermi_level_at_valence_band_top_eV": {"+2": null, "+1": 1.16, "0": 1.87}, "formation_energy_with_fermi_level_in_mid_gap_eV": 1.87, "growth_for_these_energies": {"favours_the_defect": "most", "chemical_potentials_from_elements_at_0_K_eV": {"La": -7.56, "Sc": -8.31}, "in_equilibrium_with": ["solid La₂O₃ from the Materials Project"]}, "opposite_growth": {"chemical_potentials_from_elements_at_0_K_eV": {"La": 0.0, "Sc": -0.12}, "in_equilibrium_with": ["solid Sc₂O₃ from the Materials Project"], "adds_to_formation_energy_eV": 0.63}, "unpaired_electrons": {"+1": 1, "0": 0}, "capture_of_a_carrier": {"charge_before": 1, "captures": "electron", "zero_phonon_line_eV": 5.14, "relaxation_energy_eV": 1.13, "mean_phonon_energy_meV": 55, "huang_rhys_factor": 20.5, "classical_barrier_to_nonradiative_capture_eV": 3.56, "emission_peak_if_radiative_eV": 4.01, "emission_width_at_300_K_eV": 0.66}}, "ground_state": {"method": "r²SCAN", "program": "our DFT code", "energy_above_hull_meV_per_atom": 0, "magnetic_order": "none"}, "notes_on_the_results": {"notes": ["Aligned by the mean electrostatic potential, HSE06's valence-band top lies 0.70 eV below r²SCAN's, and its conduction-band bottom 0.62 eV above r²SCAN's, whose gap is 4.53 eV with the supercell's settings. Unless it is said below, a deep level stays put while those edges move, so its depth changes by that edge's shift.", "The formation energies and levels are from single points in our DFT code with r²SCAN, at the same k-point, on the structures that VASP relaxed: the perfect cell's and the defect's at charges of +2, +1 and 0, and also as the trapped hole distorts it. The elements' energies are our DFT code's too, as the chemical potentials are. The structures, the spins, the orbitals that decide which states count and the relaxation that follows a capture are VASP's. So are r²SCAN's own gap and band edges above, and the energy by which the perfect crystal traps a carrier, which therefore compares only roughly with the energies here.", "At the level (+1/0) the hole is localised on a pair of O that were 2.80 Å apart. Its energy is taken from the orbital that it empties, in the distorted cell with that orbital filled, since r²SCAN would spread it out, and moves with the valence-band top from r²SCAN to HSE06.", "At a charge of 0, it has 6 O at 2.30 to 2.33 Å, where Sc had 6 O at 2.11 Å. At a charge of +1 the defect has the localised hole. It is shared by two O, which close from 2.80 to 2.41 Å and hold 42% and 36% of its orbital.", "At a charge of +2 it or the atoms near it can rearrange, but the best such structure that was found didn't come out stable: it has 6 O at 2.22 to 2.40 Å, where Sc had 6 O at 2.11 Å, and 2 O atoms have moved 0.8 to 1.0 Å off their sites.", "At a charge of +1 the defect can capture an electron from the conduction-band bottom, which frees 5.14 eV. The atoms then move, by 4.1 amu^½ Å in mass-weighted distance, and give 1.13 eV to phonons, so the emission peaks at 4.01 eV. Of that relaxation, 0.33 eV is the correction for the cell's size, mostly for the ions' polarisation beyond it. The motion and its forces are only those within the cell. By the forces that set off that motion, the phonons' mean energy is 55 meV, and so the Huang–Rhys factor is 21. That makes the band 0.59 eV wide at half its height in the cold, and 0.66 eV at 300 K. The two states' parabolas cross 3.6 eV up, which is the classical barrier to capture without light. Any error in HSE06's gap passes into these energies. Stiff modes rule the phonons' mean energy, so the Huang–Rhys factor is a lower bound. In our tests in GaN, this method's emission peaks were 0.15 to 0.9 eV too low.", "Where La has a partly filled d or f shell, its levels are less sure, since r²SCAN misplaces such a shell. Much of the conduction-band bottom lies on La, whose 4f levels r²SCAN misplaces, so the defect's levels are less sure than usual.", "By this method a hole also traps itself in the perfect crystal, by 0.35 eV, so no more than the rest of its depth binds it to the defect.", "With two or more holes, this defect may have a lower structure than the search found, since the atoms around it can then bond or move in more ways than were tried. So the values that this is likeliest to change aren't given, and the others are for the structures that were found."]}, "run_times": {"this_property": ["Our DFT code, r²SCAN single point, 6 runs: from 10 s (20 atoms, 36 k-points) to 68 s (80 atoms, 1 k-point, spin-polarised, charged cell) on 4 vCPUs, summing to 4.2 min.", "Our DFT code, HSE06 single point with band energies (20 atoms, 24 k-points, bands at 4 k-points): 71 s on 16 vCPUs (AMD EPYC).", "Our DFT code, r²SCAN single point with band energies, 2 runs (20 atoms, 90 k-points): 12 s (bands at 4 k-points) and 50 s (bands at 14 k-points) on 4 vCPUs.", "Our DFT code, r²SCAN DFPT Γ-point phonons, permittivity and Born charges with their ground state (20 atoms, 36 k-points, further k-points of its own for the field's response): 31 s on 16 vCPUs (AMD EPYC).", "pydefect, finite-size charge corrections, 21 runs: 2 to 4 s each on 4 vCPUs (AMD EPYC), summing to 58 s.", "Its runs, timed or not, include those on the perfect crystal, and any on an element, but not those behind its hull of competing phases."]}}